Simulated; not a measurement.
{"formula": "SmPt2Si2", "space_group": "P4/nmm", "property": "electron–phonon coupling and superconductivity", "method": {"name": "An attempt at harmonic phonons and their coupling to the electrons by linear response in r²SCAN, without spin–orbit coupling, and then at the isotropic Eliashberg equations, with an assumed μ* of 0.13, the conventional value (arXiv:cond-mat/9604124), which we take at the phonons' root mean square energy", "program": "our DFT code", "known_error": "In our tests, several metals that have been made had an imaginary phonon in PBEsol, and of the 48 that didn't, three had one in r²SCAN."}, "notes": ["Our DFT code relaxed the crystal again in r²SCAN, where its volume is the same. Linear response gave its harmonic phonons and their coupling to the electrons, on a mesh that stands for a supercell 12 Å wide. The electrons' smearing of 0.4 eV, with which the phonons were calculated, can hide a weak charge-density wave. For the sums over the Fermi surface, the phonons and their coupling were interpolated onto a much denser mesh.", "The 4f moments of Sm, which would break the pairs and could remove any transition, are left out. Spin–orbit coupling is left out, which may matter with Pt.", "The remaining notes are on the crystal's structure and ground state.", "Sm is calculated as trivalent, with its 4f electrons held in the core, so their moment and levels are left out. Its PAW file is pslibrary's, regenerated with an added f projector that was set by agreement with VASP.", "The ground state's values with spin–orbit coupling are our DFT code's without it, plus the changes that VASP finds in r²SCAN, since our DFT code can't add it with our PAW files that hold 4f electrons in the core."], "caution": "Some of these results are doubtful; see the notes after them.", "structure": {"origin_choice": 2, "cell": {"a": 4.224, "c": 9.8}, "sites": [["Sm", "2c", 0.25, 0.25, 0.255], ["Pt", "2a", 0.75, 0.25, 0], ["Pt", "2c", 0.25, 0.25, 0.6219], ["Si", "2b", 0.75, 0.25, 0.5], ["Si", "2c", 0.25, 0.25, 0.868]], "relaxed_in": "r²SCAN", "starting_structure": "a calculated one from the Materials Project"}, "values": {"electron_phonon_coupling_lambda": null, "superconducting_temperature_without_4f_moments_K": null}, "measured": ["The measured Sommerfeld coefficient is about 350 mJ/K² per mole of formula units, in the antiferromagnetic phase, below 1 K, from the specific heat, on a single crystal (Fushiya et al., arXiv:1409.8474, 2014).", "A measured coefficient includes the enhancement of the electrons' mass by phonons and by spin fluctuations."], "ground_state": {"method": "r²SCAN", "program": "our DFT code", "energy_above_hull_meV_per_atom": 0, "magnetic_order_without_4f_moments": "none"}, "notes_on_the_results": {"notes": ["No value is given. In r²SCAN it has an imaginary harmonic phonon, of 3.8i meV at q = (0.33, 0, 0) in the reciprocal axes of the cell that is given. The crystal may distort, or be held by its atoms' own motion, or the functional may be wrong. A mode this small can also come from too few k-points. In that phonon, Pt has 64% of the atoms' mean square displacement and Si 33%. That displacement is 100% in the plane of a and b. Of the mean square motion between Pt and its nearest neighbours (Si), 7% is along the bonds and the rest across them. There were 3 runs, in which the phonons' mesh, the k-points and the Fermi surface's mesh stood for supercells of the following widths. At 12, 36 and 95 Å, some phonons came out imaginary between the calculated wavevectors, and λ was 0.79. At 15, 31 and 93 Å, some phonons came out imaginary between the calculated wavevectors. At 20, 39 and 118 Å, a calculated phonon was imaginary, at 3.8i meV. The last run that gave numbers is the one at 12, 36 and 95 Å.", "The run's numbers follow all the same. They may be far off.", "Coupling: λ = 0.79, with 0.46 states per eV per atom at r²SCAN's Fermi level. The phonons that couple have a logarithmic mean of 10.3 meV and a root mean square of 17.6 meV, so λ⟨ω²⟩ = 244 meV². That product goes inversely as the mass of the atoms that move, so it weighs light atoms most, and compares the strength of scattering only between crystals of like masses. The highest phonon is 47.3 meV.", "Phonons under 9.4 meV give half of λ. By wavevector, the 42% of the zone that couples most strongly gives half. The three lowest of the 30 branches give 43%. By the atoms that move, Sm gives 0.11, Pt gives 0.52 and Si gives 0.15.", "Transition: the isotropic Eliashberg equations give 3.8 K with an assumed repulsion of μ* = 0.13 at the phonons' root mean square energy, 5.0 K with 0.10 and 2.9 K with 0.16. McMillan's formula gives 4.4 K, and Allen and Dynes's 4.6 K.", "The anisotropic equations, which let the gap vary over the Fermi surface as it can in a clean crystal, and follow the density of states away from the Fermi level, give 4.8 K. At a quarter of that temperature, the middle 90% of the states at the Fermi level have gaps of 0.39 to 1.09 meV, a spread of 109% of their mean.", "The coupling makes the electrons 1 + λ = 1.79 times as heavy, and with that their heat capacity over the temperature is γ = 9.66 mJ/(mol K²) per formula unit. The bands alone give a plasma energy of E = 5.0 eV and a Fermi speed of v = 0.61 × 10⁶ m/s, in the mean over directions. Without defects, the London penetration depth is then ħc√(1 + λ)/E = 52 nm. Mitrović's fit gives a superconducting gap of Δ = 0.605 meV for the isotropic transition, and so a coherence length of ħv/(πΔ(1 + λ)) = 118 nm.", "With an eighth of the points on the mesh for the Fermi surface, λ comes out 2% lower, and the transition 0.1 K lower. The full mesh's density of states is within 3% of the converged one. These numbers are from the run at 12, 36 and 95 Å. At q = (0, 0, 0.5), q = (0.5, 0, 0.5) and q = (0.5, 0.5, 0.5) in the reciprocal axes of the cell that is given, where a distortion would double the primitive cell, the phonons are merely interpolated, so an instability there could be missed. The usual correction of the interpolated phonons, from a finer mesh of k-points, couldn't be had, so they are interpolated plainly, which can put λ a fifth or more off."]}, "run_times": {"this_property": ["Our DFT code, r²SCAN single point, 2 runs (10 atoms): 7 s (64 k-points) and 14 s (486 k-points) on 4 vCPUs (AMD EPYC).", "Our DFT code, r²SCAN relaxation (10 atoms, 256 k-points, 4 steps): 10 s on 16 vCPUs (AMD EPYC).", "Our DFT code, r²SCAN DFPT electron–phonon coupling with its ground state, Boltzmann resistivity and Eliashberg equations (10 atoms, 216 k-points, 8-point q-mesh, 4,096-point fine k- and q-mesh): 21 min on 60 vCPUs (Intel Xeon).", "Our DFT code, r²SCAN DFPT electron–phonon coupling with its ground state, Boltzmann resistivity and Eliashberg equations, completed despite an imaginary phonon (10 atoms, 128 k-points, 16-point q-mesh, 3,456-point fine k- and q-mesh): 15 min on 60 vCPUs (Intel Xeon).", "Our DFT code, r²SCAN DFPT electron–phonon coupling with its ground state, Boltzmann resistivity and Eliashberg equations, stopped early after an imaginary phonon (10 atoms, 288 k-points, 36-point q-mesh): 6.6 min on 60 vCPUs (Intel Xeon).", "Together these used 43 vCPU-hours."]}}